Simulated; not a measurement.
{"formula": "Ba2Ni2Ga", "space_group": "R-3m", "property": "optical response and colour of a metal", "method": {"name": "r²SCAN+rVV10", "program": "dft", "known_error": "In our tests on 21 metals, its reflectance near 633 nm missed the measured one by 4 percentage points in the median, but by 19 to 28 in copper, TiN and AuAl₂, and in an earlier test by 38 in VN."}, "notes": ["The spectrum is that of independent particles, without local fields or spin–orbit coupling. The free electrons' damping isn't calculated, but taken as 0.1 eV. The transitions between bands are smeared by 0.1 eV, and their lifetimes, which would smooth peaks and dips, are left out.", "A reflectance is a flat surface's at normal incidence, and the colour is that of its mirror reflection in daylight. They and ε are means over polarisations. The film is free-standing and has that mean ε, and the sunlight is AM1.5G. The sphere is far smaller than the wavelength, and a value for a range is a mean over photon energy.", "These are the figures of the magnetic order that is given, and can change much with that order. The plasma energy and colour can be far off if the moments are false. Local fields would change ε most for light polarised perpendicular to its layers.", "The lowest plasmon is taken as the first energy at which ε₁ rises through zero with an ε₂ under 2, or under 5 if that zero is sharp. The strongest peak of energy loss can lie far higher. Over 8 eV ε₁ often grazes zero, so the plasmon can be many eV wide, and another zero could have counted. Its energy hasn't been tested against measurement.", "The remaining notes are on the crystal's structure and ground state.", "r²SCAN+rVV10 can give a metal moments that are too large, or that the real one lacks, and can choose the wrong order."], "caution": "The crystal's structure or ground state is in some doubt; see the notes after the results.", "structure": {"cell": {"a": 4.195, "c": 27.551}, "sites": [["Ba", "6c", 0, 0, 0.4268], ["Ni", "6c", 0, 0, 0.32], ["Ga", "3a", 0, 0, 0]], "relaxed_in": "r²SCAN+rVV10", "starting_structure": "a calculated one from the Alexandria database"}, "values": {"unscreened_plasma_energy_of_free_electrons_eV": 3.55, "least_unscreened_plasma_energy_over_polarisations_eV": 1.87, "polarisation_of_plasmon_and_onset": "across c", "lowest_plasmon_eV": 9.06, "interband_onset_eV": null, "reflectance_percent": {"450 nm": 47, "550 nm": 47, "633 nm": 46, "650 nm": 45}, "permittivity_at_633_nm": {"ε1": 0.16, "ε2": 12}, "interband_ε2": {"0.5 eV": 31, "0.75 eV": 19, "1 eV": 14, "1.25 eV": 14, "1.5 eV": 15, "2 eV": 12, "3 eV": 8.1, "5 eV": 4.1}, "colour_CIELAB": {"L*": 74, "a*": 0, "b*": 0, "C*": 1}, "sunlight_absorbed_by_an_opaque_piece_percent": 48, "daylight_through_a_10_nm_film_percent": 38, "width_of_hyperbolic_range_eV": 0.0, "absorption_of_a_small_sphere_in_water_um2_per_um3": {"400 to 700 nm": 25, "700 to 1350 nm": 8.5}, "mean_interband_ε2_from_800_to_2500_nm": 17}, "ground_state": {"method": "r²SCAN+rVV10", "program": "dft", "energy_above_hull_meV_per_atom": 0, "magnetic_order": "ferromagnetic", "kind_of_order_is_decided_in_this_method": false}, "notes_on_the_results": {"notes": ["The free electrons' plasma energy is 3.55 eV (4.1 across c and 1.9 along c). The plasmon is given for light polarised across c, where the crystal conducts best. That polarisation's ε₁ first rises through zero at 5.92 eV, but with an ε₂ of 2.4 that is too damped to count as a plasmon. With such a loss a zero counts only if its width is under a fifth of its energy, and this one's width is 3.43 eV. The lowest zero that is sharp, or has little loss, is the plasmon at 9.06 eV. By axis, the lowest plasmons are: none under 8 eV (a zero at 5.92 eV is too damped) across c and 5.67 eV (a zero at 0.33 eV is too damped) along c.", "Up to 8 eV, the mean ε₂ of the transitions between bands has a local peak of 3.2 at 6.2 eV. For light polarised across c, the ε₂ of the transitions between bands is already over 1 at 0.3 eV, the lowest energy that is looked at, so no onset is given. A clear window, in which it stays under 1 just above the plasmon, is looked for only where the plasmon lies under 5 eV.", "At 633 nm, by axis, ε is −2.7 + 13i across c and 5.9 + 9.7i along c. Depending on the polarisation, it reflects 51% across c and 36% along c, a contrast of 15 points.", "The absorption of a small sphere of it in water has no strong, clear peak between 0.5 and 5 eV, but rises to 85 μm² per μm³ by 5 eV. The sphere's plasmon needs ε₁ near −3.5 and a small ε₂.", "From 0.34 eV to 3.35 eV, ε₁ is negative for one polarisation and positive for another, and that is the widest of several such stretches. But to count as hyperbolic it has to be larger in size than ε₂ in both, and no such range is 0.05 eV wide. Within that stretch it comes nearest at 0.53 eV, where ε is −62 + 44i across c and 9.8 + 24i along c.", "The remaining notes are on the crystal's structure and ground state.", "The magnetic order is undecided, since a rougher run with opposed spins, which are slight within the atomic spheres, ended near or below parallel spins and wasn't followed up."]}, "run_times": {"this_property": ["r²SCAN+rVV10 single point with independent-particle optics (5 atoms, 722 k-points, 59 empty bands, k·p interpolation between the k-points, spin-polarised): 21 min on 16 vCPUs (AMD EPYC)."]}}